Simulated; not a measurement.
{"formula": "BPO4", "space_group": "I-4", "property": "the electronic and static permittivities, Born charges and optical vibrations at Γ", "method": {"name": "the dielectric response, starting from the crystal as relaxed in revPBE", "program": "our DFT code", "run_in": "revPBE", "as_run": ["Our DFT code calculated the response to a field and the vibrations at Γ by perturbation theory in revPBE, for the relaxed crystal."], "by_quantity": ["birefringence: revPBE, of the electrons alone, at long wavelengths; in size", "refractive index: revPBE, of the electrons alone, at long wavelengths"], "in_general": "Perturbation theory gives the electronic permittivity and, except in most magnets, the Born charges. Where it can't take the ground state's functional, another stands in. Harmonic vibrations give the ions' part. Against measurements, r²SCAN's electronic permittivity was typically 5% off (HSE06's 2%), at worst 31% high or 66% low, and the top frequency 3%. Across 120 crystals, r²SCAN's static permittivity was typically 4% off below 20, and 21% above. Our DFT code gives the electrons' response and force constants. A repeat uses VASP. Our own scripts take slopes where runs give only forces or Berry phases, impose symmetry and sum rules, find the modes, and apply Gonze and Lee's formulas."}, "notes": ["Our DFT code calculated the response to a field and the vibrations at Γ by perturbation theory in revPBE, for the relaxed crystal."], "structure": {"cell": {"a": 4.486, "c": 6.743}, "sites": [["B", "2a", 0, 0, 0], ["P", "2c", 0, 0.5, 0.25], ["O", "8g", 0.1279, 0.2416, 0.1231]], "relaxed_in": "revPBE", "starting_structure": "a measured one from the Crystallography Open Database"}, "values": {"electronic_permittivity": 2.57, "static_permittivity": 5.0, "refractive_index": 1.604, "birefringence": 0.006, "lowest_optical_vibration_at_Γ_in_cm⁻¹": 212, "highest_vibration_at_Γ_without_the_longitudinal_shift_in_cm⁻¹": 1080, "highest_vibration_at_Γ_with_the_longitudinal_shift_in_cm⁻¹": 1211}, "notes_on_the_results": {"notes": ["Electronic permittivity ε∞, with the ions held: 2.57 in the plane of a and b and 2.59 along c, with a mean of 2.57. Well below the gap and above the vibrations, the mean gives a refractive index of 1.604, and the birefringence is 0.006, with the higher index for a field along c.", "Born charges in e, as means over directions: B +2.84, P +3.74, O −1.64 (principal values −2.96, −1.04 and −0.93).", "Static permittivity, with the ions free and the cell held: 4.89 in the plane of a and b and 5.33 along c, with a mean of 5.04. Of the 2.46 that the ions add to the mean, 0.52 comes from the vibration at 868 cm⁻¹ (kinetic energy 75% B and 18% O), 0.52 from that at 582 cm⁻¹ (57% O, 29% P and 14% B) and 0.43 from that at 1014 cm⁻¹ (66% O and 33% P). The lowest vibration that adds 0.1 or more is at 503 cm⁻¹ (69% O and 27% P), and adds 0.38. The polar vibrations' mean frequency, weighted by what each adds and taken over inverse squares, is 697 cm⁻¹. That leaves out those under 503 cm⁻¹, which together add only 0.08.", "Optical vibrations at Γ, without the longitudinal shift, in cm⁻¹: 212* (×2), 427, 429, 503*, 558*, 582* (×2), 858*, 868* (×2), 996*, 1014* (×2), 1080. Those marked * are infrared-active. The lowest one's kinetic energy is 99% O, and the highest one's 100% O. With the field that a long polar wave brings, the highest frequency in any direction is 1211 cm⁻¹, and that vibration's kinetic energy is 57% O, 25% P and 18% B."]}, "run_times": {"this_calculation": ["Our DFT code, revPBE DFPT Γ-point phonons, permittivity and Born charges with their ground state (6 atoms, 5×5×5 k-mesh): 20 s on 4 vCPUs (AMD EPYC)."]}}